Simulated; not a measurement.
{"material": "amorphous SiO₂/largely crystalline HfO₂ with an oxide layer of Ce", "family": "dipole layers between amorphous silica and largely crystalline hafnia", "design": {"dopant": "Ce", "codopant": null, "share": 50}, "added_cations_1e14_per_cm2": {"Ce": 7.26}, "method": "Learned potentials made this structure. NEP89 quenched the two films, and PET-MAD relaxed them, and then, with every mass set to 25 u, melted the middle of the stack at 5000 K, held it at 3200 K for 4.5 ps, cooled it to 1400 K in 9 ps and then to 100 K, and relaxed it. r²SCAN at 500 eV (PAW, Γ point, dipole correction) then relaxed it for up to 12 steps, towards 0.12 eV/Å. Atoms tagged 0 stayed where the potentials put them, and those tagged 2 moved as one body. The undoped stacks' and crystalline oxides' values were calculated beforehand in the DFT code, with the same PAW files. A threshold shift is the vacuum step of a blank, which is the same stack with a layer of HfO₂, less this stack's.", "check_against_measurements": "This method missed its check: for six elements, differences between mean shifts were 0.32 V off, where 0.25 was allowed and predicting no change gives 0.44. That supports a large change's direction, and not its size. The other quantities are unchecked. No measured shift was compared for Ce.", "limits": "There is no silicon channel, gate metal or fixed charge, and the layer was put at the interface by hand. The potentials have no explicit long-range electrostatics. PET-MAD's energies favour large dipoles more than r²SCAN's do, so it probably exaggerates differences between layers. The slab's free faces can set its gap. The melt's height is fixed by an assumed volume for each oxide, which the added thickness mostly repeats.", "note": "This is one small glass. Its step scatters from glass to glass by 0.6 to 1.2 V, depending on the layer, so only the mean of many is a prediction. A state's shares are as the DFT code divides it among the atoms, and another division would give other shares.", "zero_of_the_shifts": "The blank only adds HfO₂ to HfO₂, which should shift nothing, yet its vacuum step lies 0.26 ± 0.05 V from that of the stack with no layer, for an unknown cause. So the zero of these shifts is unsure by about that much, and those from the blank were mostly more negative than the measured ones.", "threshold_shift_of_all_cells_V": {"mean": -0.481, "standard_error": 0.057, "cells": 124, "mean_from_the_stack_with_no_layer": -0.22}, "r2SCAN": {"vacuum_step_hafnia_less_silica_eV": -1.618, "slab_gap_eV": 1.661, "highest_filled_state_shares": {"Si": 0.02, "O": 0.93, "Hf": 0.02, "Ce": 0.04}, "lowest_empty_state_shares": {"Si": 0.0, "O": 0.03, "Hf": 0.0, "Ce": 0.97}, "threshold_shift_V": 0.222, "largest_force_left_eV_per_angstrom": 0.376, "dopants": {"Ce": {"effective_coordination_number": 4.7, "oxygen_bond_angstrom": 2.214, "share_of_its_oxygens_on_Si": 0.51, "share_of_its_oxygens_on_Hf": 0.46}}, "Si_O_Si_bridges": 38, "oxygens_on_one_Si": 20, "O_O_bonds": 0}, "structure_from_the_learned_potentials": {"cell_angstrom": [10.5, 10.5, 29.0], "elements": "Si O O Si O O O O O O O O O O Si O O O O Si O Si O Si O O O Si O O Si O Si Si O O O O O Si O O Si Si Si Si Si O O O O O O Si Si O O O Si Si Si Si O O O O O O Si Si O O O O Hf O O Hf Hf O O Hf O O O O O Hf Hf O O Hf Hf O O Hf O O O O O Hf O O O Hf Hf Hf O O Hf O O O Hf O O O O O O O O Hf O Hf Hf Hf Hf O O O O O O O O Hf Hf Hf Hf O O O O O O O O O O O Ce Ce O Ce O Ce O O O Ce O O O Ce Ce Ce", "tags": "100111110011010010000000101011011001100100010100000110010011110011111001221221222221111112221121211121212221121212221122112211212111221212221111111111111111111111111111", "positions_angstrom": [[5.447, 5.372, 9.689], [6.033, 1.217, 6.08], [3.886, 8.082, 8.396], [3.787, 1.686, 16.557], [3.818, 10.352, 12.593], [9.722, 7.412, 11.007], [10.272, 0.665, 9.357], [9.102, 1.921, 14.067], [4.447, 2.524, 7.806], [1.002, 2.716, 5.043], [2.437, 2.314, 15.962], [5.802, 6.898, 10.17], [8.086, 0.843, 7.766], [1.366, 7.756, 9.454], [3.244, 1.565, 8.336], [6.092, 9.52, 7.612], [4.168, 2.753, 12.375], [9.304, 9.105, 7.815], [6.905, 5.936, 5.808], [1.547, 9.244, 5.647], [5.449, 5.414, 8.059], [9.769, 4.477, 8.276], [0.288, 3.91, 7.176], [2.596, 6.413, 5.77], [1.397, 3.606, 13.93], [10.462, 9.365, 5.368], [8.151, 9.755, 10.05], [6.982, 0.121, 6.782], [2.844, 5.922, 13.606], [6.775, 4.576, 10.192], [2.14, 1.703, 5.658], [8.298, 2.949, 11.672], [5.242, 8.034, 11.15], [4.805, 9.402, 8.583], [7.857, 9.764, 5.714], [8.872, 3.388, 9.093], [3.804, 7.571, 11.678], [8.753, 5.523, 7.586], [1.642, 5.239, 5.172], [2.2, 10.052, 12.669], [5.622, 3.816, 5.907], [9.032, 7.354, 5.751], [8.516, 5.862, 6.022], [8.474, 1.615, 12.595], [4.952, 2.414, 6.256], [0.388, 1.008, 10.834], [9.152, 8.893, 6.179], [4.192, 6.049, 5.75], [2.104, 0.169, 5.106], [2.278, 7.878, 5.065], [9.487, 4.816, 5.16], [3.202, 1.896, 9.921], [9.646, 0.653, 11.894], [5.515, 5.344, 6.423], [2.284, 7.912, 8.147], [5.142, 9.427, 10.187], [2.138, 6.531, 7.325], [2.01, 1.713, 7.294], [8.958, 10.369, 8.79], [2.518, 7.06, 12.522], [0.465, 6.683, 10.293], [7.654, 3.23, 10.182], [3.814, 0.082, 8.174], [1.738, 9.137, 7.25], [0.109, 5.356, 9.41], [1.523, 10.406, 11.218], [4.068, 4.815, 10.337], [4.208, 0.128, 16.3], [8.414, 8.672, 15.696], [0.465, 4.179, 5.585], [3.65, 2.209, 5.308], [6.787, 8.523, 15.579], [7.316, 10.156, 23.89], [2.068, 3.145, 23.908], [0.734, 2.019, 14.831], [2.068, 10.149, 23.896], [4.512, 6.642, 23.957], [2.132, 8.379, 19.811], [5.941, 3.145, 22.416], [9.756, 3.149, 23.954], [7.316, 3.152, 23.884], [0.696, 10.15, 22.424], [9.757, 6.652, 23.948], [6.102, 8.548, 18.338], [8.972, 4.802, 18.082], [3.438, 6.688, 19.847], [10.073, 2.724, 16.374], [4.857, 10.169, 18.592], [7.662, 4.974, 19.73], [2.068, 6.652, 23.906], [4.512, 3.14, 23.952], [0.698, 3.151, 22.433], [2.296, 4.909, 19.804], [0.943, 3.21, 20.281], [10.081, 4.9, 22.138], [7.596, 1.373, 19.827], [2.104, 8.397, 21.944], [0.933, 10.136, 20.233], [6.184, 10.198, 20.304], [8.905, 8.767, 14.114], [7.352, 8.399, 21.939], [10.168, 6.503, 17.916], [10.079, 8.401, 22.132], [0.966, 6.608, 20.254], [2.107, 4.902, 21.951], [8.61, 8.4, 23.521], [3.36, 1.392, 23.529], [4.972, 3.205, 18.644], [3.61, 4.703, 18.155], [7.354, 4.907, 21.935], [2.297, 1.421, 19.888], [4.511, 10.142, 23.954], [8.897, 1.516, 18.22], [9.757, 10.15, 23.947], [8.607, 1.4, 23.518], [7.351, 1.4, 21.932], [6.574, 0.9, 15.138], [6.276, 6.617, 20.286], [10.08, 1.403, 22.134], [4.824, 1.393, 22.133], [3.484, 3.15, 20.111], [3.63, 1.489, 18.234], [4.83, 4.896, 22.142], [3.36, 8.392, 23.53], [8.734, 3.183, 20.022], [7.445, 8.383, 19.852], [8.608, 4.9, 23.521], [10.274, 10.298, 18.162], [5.942, 10.146, 22.422], [6.24, 3.102, 20.279], [1.058, 6.555, 16.188], [3.796, 8.539, 14.676], [2.104, 1.405, 21.944], [4.828, 8.394, 22.139], [3.477, 10.178, 20.047], [7.318, 6.651, 23.9], [0.919, 1.459, 18.43], [0.698, 6.65, 22.43], [5.947, 6.646, 22.427], [3.363, 4.893, 23.534], [10.194, 3.183, 18.529], [3.745, 6.539, 16.302], [0.977, 10.225, 16.443], [8.808, 10.062, 16.53], [1.521, 6.19, 11.483], [6.249, 4.809, 18.301], [9.015, 7.463, 16.595], [8.695, 9.952, 19.571], [4.918, 2.841, 16.54], [0.858, 2.524, 11.086], [6.604, 2.009, 9.944], [3.408, 8.634, 18.089], [7.932, 1.779, 16.186], [2.21, 8.622, 16.102], [8.724, 6.868, 19.459], [2.433, 5.012, 15.692], [0.666, 8.364, 18.298], [5.442, 9.646, 14.395], [6.24, 1.345, 18.309], [1.513, 0.458, 13.807], [1.78, 8.461, 12.972], [2.545, 3.803, 11.621], [1.014, 4.813, 18.173], [7.14, 0.668, 12.524], [6.275, 8.429, 12.327], [8.521, 8.924, 11.991], [4.836, 6.624, 18.173], [5.078, 1.269, 11.235]]}, "structure_after_r2SCAN": {"cell_angstrom": [10.5, 10.5, 29.0], "elements": "Si O O Si O O O O O O O O O O Si O O O O Si O Si O Si O O O Si O O Si O Si Si O O O O O Si O O Si Si Si Si Si O O O O O O Si Si O O O Si Si Si Si O O O O O O Si Si O O O O Hf O O Hf Hf O O Hf O O O O O Hf Hf O O Hf Hf O O Hf O O O O O Hf O O O Hf Hf Hf O O Hf O O O Hf O O O O O O O O Hf O Hf Hf Hf Hf O O O O O O O O Hf Hf Hf Hf O O O O O O O O O O O Ce Ce O Ce O Ce O O O Ce O O O Ce Ce Ce", "tags": "100111110011010010000000101011011001100100010100000110010011110011111001221221222221111112221121211121212221121212221122112211212111221212221111111111111111111111111111", "positions_angstrom": [[5.464, 5.413, 9.683], [6.033, 1.217, 6.08], [3.886, 8.082, 8.396], [3.821, 2.319, 16.295], [3.867, 10.392, 12.401], [9.738, 7.424, 11.01], [10.296, 0.592, 9.254], [9.19, 1.979, 13.951], [4.447, 2.524, 7.806], [1.002, 2.716, 5.043], [2.449, 2.86, 15.676], [5.854, 6.933, 10.178], [8.086, 0.843, 7.766], [1.361, 7.78, 9.452], [3.244, 1.565, 8.336], [6.092, 9.52, 7.612], [4.231, 2.736, 12.272], [9.304, 9.105, 7.815], [6.905, 5.936, 5.808], [1.547, 9.244, 5.647], [5.449, 5.414, 8.059], [9.769, 4.477, 8.276], [0.288, 3.91, 7.176], [2.596, 6.413, 5.77], [1.376, 3.345, 13.296], [10.462, 9.365, 5.368], [8.135, 9.778, 10.031], [6.982, 0.121, 6.782], [2.761, 6.071, 13.661], [6.789, 4.611, 10.19], [2.14, 1.703, 5.658], [8.277, 3.006, 11.651], [5.279, 8.071, 11.15], [4.805, 9.402, 8.583], [7.857, 9.764, 5.714], [8.885, 3.384, 9.071], [3.857, 7.567, 11.685], [8.753, 5.523, 7.586], [1.642, 5.239, 5.172], [2.264, 10.124, 12.554], [5.622, 3.816, 5.907], [9.032, 7.354, 5.751], [8.516, 5.862, 6.022], [8.509, 1.648, 12.508], [4.952, 2.414, 6.256], [0.374, 1.054, 10.69], [9.152, 8.893, 6.179], [4.192, 6.049, 5.75], [2.104, 0.169, 5.106], [2.278, 7.878, 5.065], [9.487, 4.816, 5.16], [3.181, 1.93, 9.902], [9.66, 0.711, 11.778], [5.515, 5.344, 6.423], [2.284, 7.912, 8.147], [5.157, 9.441, 10.175], [2.138, 6.531, 7.325], [2.01, 1.713, 7.294], [8.945, 10.361, 8.758], [2.524, 7.113, 12.469], [0.468, 6.696, 10.279], [7.671, 3.274, 10.144], [3.814, 0.082, 8.174], [1.738, 9.137, 7.25], [0.11, 5.366, 9.411], [1.533, 10.514, 11.157], [4.087, 4.865, 10.314], [4.292, 0.783, 16.075], [8.499, 9.208, 15.572], [0.465, 4.179, 5.585], [3.65, 2.209, 5.308], [6.889, 9.01, 15.376], [7.317, 10.812, 23.611], [2.07, 3.801, 23.628], [0.762, 2.14, 14.708], [2.07, 10.806, 23.616], [4.513, 7.298, 23.677], [2.212, 9.057, 19.516], [5.942, 3.801, 22.136], [9.757, 3.805, 23.674], [7.317, 3.808, 23.604], [0.697, 10.806, 22.144], [9.759, 7.308, 23.668], [6.164, 9.227, 18.054], [9.083, 5.48, 17.887], [3.436, 7.356, 19.606], [10.104, 3.264, 16.066], [4.878, 10.813, 18.282], [7.716, 5.633, 19.473], [2.069, 7.308, 23.626], [4.513, 3.796, 23.672], [0.699, 3.807, 22.153], [2.336, 5.546, 19.564], [0.956, 3.874, 20.018], [10.082, 5.556, 21.859], [7.596, 2.031, 19.563], [2.106, 9.054, 21.664], [0.946, 10.808, 19.973], [6.177, 10.866, 20.018], [9.093, 9.208, 14.032], [7.354, 9.055, 21.659], [10.331, 7.14, 17.827], [10.08, 9.057, 21.853], [0.933, 7.228, 19.866], [2.109, 5.558, 21.671], [8.612, 9.056, 23.241], [3.361, 2.048, 23.249], [5.02, 3.849, 18.401], [3.68, 5.375, 17.971], [7.355, 5.564, 21.655], [2.332, 2.082, 19.631], [4.512, 10.798, 23.675], [8.925, 2.154, 17.984], [9.758, 10.806, 23.667], [8.608, 2.056, 23.238], [7.352, 2.057, 21.653], [6.557, 1.489, 14.905], [6.278, 7.284, 19.991], [10.081, 2.059, 21.854], [4.826, 2.049, 21.853], [3.527, 3.793, 19.869], [3.658, 2.161, 17.972], [4.831, 5.552, 21.862], [3.361, 9.048, 23.25], [8.746, 3.828, 19.759], [7.477, 9.052, 19.592], [8.609, 5.556, 23.241], [10.294, 10.966, 18.001], [5.943, 10.802, 22.142], [6.256, 3.737, 20.02], [1.281, 7.245, 16.164], [3.826, 9.06, 14.667], [2.105, 2.061, 21.665], [4.829, 9.05, 21.859], [3.488, 10.821, 19.745], [7.319, 7.307, 23.62], [0.963, 2.12, 18.191], [0.7, 7.307, 22.15], [5.948, 7.302, 22.147], [3.364, 5.549, 23.255], [10.214, 3.806, 18.265], [4.066, 6.943, 16.045], [0.888, 11.006, 16.196], [8.774, 10.63, 16.384], [1.546, 6.218, 11.457], [6.322, 5.431, 18.039], [9.148, 8.057, 16.494], [8.71, 10.625, 19.375], [4.836, 3.579, 16.269], [0.766, 2.587, 10.713], [6.676, 2.037, 9.849], [3.462, 9.254, 17.782], [7.971, 2.325, 15.925], [2.096, 9.286, 15.803], [8.743, 7.528, 19.26], [2.649, 5.513, 15.794], [0.733, 9.094, 18.047], [5.516, 10.114, 14.228], [6.262, 2.025, 18.013], [1.658, 0.46, 13.792], [1.83, 8.546, 12.876], [2.451, 3.761, 11.451], [1.128, 5.357, 17.875], [7.181, 0.694, 12.482], [6.295, 8.514, 12.327], [8.523, 8.962, 11.944], [4.939, 7.302, 17.952], [5.097, 1.37, 11.094]]}, "run_times": ["melt and quench of 2 cells with the learned potential PET-MAD, 64 runs (168 atoms): 2,114 to 5,692 s each on 4 vCPUs (AMD EPYC, Intel Xeon).", "r²SCAN relaxation, 128 runs (168 atoms): 595 to 18,327 s each on 16 vCPUs (AMD EPYC, Intel Xeon).", "HSE06 single point, 4 runs (168 atoms): 548 to 1,435 s each on 16 vCPUs (AMD EPYC, Intel Xeon)."]}